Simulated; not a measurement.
{"formula": "Ir8Cu", "space_group": "I4/mmm", "property": "relaxed structure and formation energy", "method": {"name": "r²SCAN", "program": "our DFT code", "known_error": "On alloys and other crystals with few anions or none in our tests, it missed measured formation enthalpies by 0.05 eV per atom and volumes by 1.5% on average. Its competing phases and elements may have used any of our builds. Put on one zero, their energies agreed within 0.13 meV per atom in nine of ten, but about one magnetic run in fifty ended in another state."}, "notes": ["A learned potential took the relaxation's first steps, and DFT finished it. No distortion of lower symmetry was looked for, except any that an order of spins or orbitals brings, so the crystal may be unstable against one.", "The values with spin–orbit coupling rest on a further run, with no atom moved. All the others leave it out. In our tests on six compounds, our DFT code and VASP differed by 0.01 eV per atom on average in the coupling's effect on the formation energy.", "The hull is built from a list of measured and predicted phases of these elements, in the same method. Most of those were relaxed by a learned potential and then loosely by DFT, which in a few left the potential's cell as it was.", "In our tests the cohesive energies of 22 transition metals missed by 0.4 eV per atom on average, and a compound carries its elements' errors in proportion.", "The states at the Fermi level are averaged over about 0.1 eV.", "A label such as Ir1 counts that element's sites, in the structure's order.", "The formation energy is relative to fcc Ir and fcc Cu.", "Our list of phases has no other structure of this formula, so none was compared."], "values": {"formation_energy_eV_per_atom": 0.078, "energy_above_hull_meV_per_atom": 78, "cohesive_energy_eV_per_atom": 6.69, "band_gap_eV": 0.0, "states_at_fermi_level_per_eV_per_atom": 0.98, "unenhanced_sommerfeld_coefficient_mJ_per_K2_per_mol_of_atoms": 2.31, "density_g_per_cm3": 21.07, "volume_Å3_per_atom": 14.02, "magnetic_order": "none", "formation_energy_with_spin_orbit_eV_per_atom": 0.067, "band_gap_with_spin_orbit_eV": 0.0, "states_at_fermi_level_with_spin_orbit_per_eV_per_atom": 1.04, "dimensions_of_bonding": 3, "is_polar": false, "nearest_neighbours_Å": {"Ir–Ir": 2.66, "Ir–Cu": 2.7}, "neighbours": {"Ir1": "10 Ir at 2.66 to 2.75 Å and 2 Cu at 2.73 Å [cuboctahedron]", "Ir2": "11 Ir (2 at 2.68 and 9 at 2.71 Å) and 1 Cu at 2.70 Å [cuboctahedron]", "Cu": "12 Ir (4 at 2.70 and 8 at 2.73 Å) [cuboctahedron]"}, "shortest_distances_of_other_pairs_Å": {"Cu–Cu": 3.83}, "lowest_mixture_of_other_formulas": [{"formula": "Ir", "share_of_atoms": 0.889}, {"formula": "Cu", "share_of_atoms": 0.111}], "energy_above_that_mixture_meV_per_atom": 78}, "structure": {"cell": {"a": 8.116, "c": 3.832}, "sites": [["Ir", "8h", 0.3305, 0.3305, 0], ["Ir", "8i", 0.3332, 0, 0], ["Cu", "2a", 0, 0, 0]], "relaxed_in": "r²SCAN", "before_relaxation": {"source": "a calculated one from the Alexandria database", "space_group": "I4/mmm", "cell": {"a": 8.185, "c": 3.865}, "sites": [["Ir", "8h", 0.3306, 0.3306, 0], ["Ir", "8i", 0.3334, 0, 0], ["Cu", "2a", 0, 0, 0]]}}, "notes_on_the_results": {"notes": ["No lower state came from starting with parallel or opposed spins."]}, "run_times": {"relaxation_and_ground_state": ["The learned potential PET-MAD, first guess at the structure, which DFT may not use (9 atoms): 16 s on 4 vCPUs (AMD EPYC).", "Our DFT code, r²SCAN single point, 9 runs: from 12 s (9 atoms, 320 k-points, light settings) to 53 s (18 atoms, 160 k-points, spin-polarised, light settings) on 4 vCPUs (Intel Xeon), summing to 4.0 min.", "Our DFT code, r²SCAN single point, 3 runs (spin-polarised, light settings): from 8 s (9 atoms, 320 k-points) to 22 s (18 atoms, 160 k-points) on 16 vCPUs, summing to 46 s.", "Our DFT code, r²SCAN relaxation (9 atoms, 320 k-points, 6 steps): 26 s on 4 vCPUs (Intel Xeon).", "Our DFT code, r²SCAN single point with band energies (9 atoms, 360 k-points, bands at 159 k-points): 31 s on 4 vCPUs (Intel Xeon).", "Our DFT code, r²SCAN single point with density of states (9 atoms, 192 k-points, 1,536-point k-mesh for the density of states): 25 s on 4 vCPUs (Intel Xeon).", "Our DFT code, r²SCAN+SOC single point with density of states (9 atoms, 192 k-points, 1,536-point k-mesh for the density of states): 18 s on 16 vCPUs (AMD EPYC).", "Together these used 39 vCPU-minutes."]}}